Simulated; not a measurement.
{"formula": "LaAu9Sn2", "space_group": "R-3m", "property": "Mössbauer parameters", "of": {"nucleus": "119Sn"}, "method": {"name": "r²SCAN", "program": "dft", "known_error": "In our tests its isomer shifts missed 27 measured ones by 0.12 mm/s on average, and its splittings were typically a quarter off, and too large for tin(II)."}, "notes": ["The parameters are for atoms at rest. Velocities are for the γ ray of 23.87 keV. The splitting has the sign of eQVzz, for the excited level's tabulated quadrupole moment Q of −132 mb (Stone, IAEA, INDC(NDS)-0833, 2021).", "The isomer shift is against CaSnO₃ or SnO₂, from the density at the nucleus by a straight line that is fitted to the measured shifts of 27 sites. How well it ranks similar crystals hasn't been tested.", "Spin–orbit coupling is left out, which can move the gradients at and beside Au and Sn. In our tests it moved some heavy elements' by next to nothing, and Bi's in Bi₂Se₃ by over half."], "values": {"sites": {"Sn": {"isomer_shift_mm_per_s": 2.93, "quadrupole_splitting_mm_per_s": 0.23, "Vzz_1e21_V_per_m2": -2.73, "asymmetry": 0, "Vzz_axis": "along c"}}}, "structure": {"cell": {"a": 5.625, "c": 27.451}, "sites": [["La", "3a", 0, 0, 0], ["Au", "3b", 0, 0, 0.5], ["Au", "6c", 0, 0, 0.3334], ["Au", "18h", 0.1651, 0.8349, 0.2494], ["Sn", "6c", 0, 0, 0.1492]], "relaxed_in": "r²SCAN", "starting_structure": "a calculated one from the Alexandria database"}, "ground_state": {"method": "r²SCAN", "program": "dft", "energy_above_hull_meV_per_atom": 105, "magnetic_order": "none"}, "notes_on_the_results": {"notes": ["By Löwdin's projections, Sn's valence shell holds 1.80 s and 2.66 p electrons, of which the p orbital along the axis of Vzz holds 0.95 electrons, and the two across it 0.85 each on average. These counts move charge from anions to cations, so they compare only between sites with like neighbours, and to about 0.03 electron. In our tests an imbalance of under 0.2 electron followed the gradient poorly. In a few test crystals an s electron was worth about +3.6 mm/s of shift, and a p electron −0.4."]}, "run_times": {"this_property": ["r²SCAN single point with electric field gradients (12 atoms, 864 k-points): 13 s on 16 vCPUs (AMD EPYC).", "r²SCAN single point with electric field gradients (12 atoms, 392 k-points): 38 s on 4 vCPUs (Intel Xeon).", "r²SCAN single point (12 atoms, 392 k-points): 86 s on 4 vCPUs (Intel Xeon).", "Together these used 12 vCPU-minutes."]}}